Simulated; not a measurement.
{"formula": "Y2Au3Ga2", "space_group": "C2/m", "property": "relaxed structure and formation energy", "method": {"name": "r²SCAN", "program": "our DFT code", "known_error": "On alloys and other crystals with few anions or none in our tests, it missed measured formation enthalpies by 0.05 eV per atom and volumes by 1.5% on average. Its competing phases and elements may have used any of our builds. Put on one zero, their energies agreed within 0.13 meV per atom in nine of ten, but about one magnetic run in fifty ended in another state."}, "notes": ["A learned potential took the relaxation's first steps, and DFT finished it. No distortion of lower symmetry was looked for, except any that an order of spins or orbitals brings, so the crystal may be unstable against one.", "The values with spin–orbit coupling rest on a further run, with no atom moved. All the others leave it out. In our tests on six compounds, our DFT code and VASP differed by 0.01 eV per atom on average in the coupling's effect on the formation energy.", "The hull is built from a list of measured and predicted phases of these elements, in the same method. Most of those were relaxed by a learned potential and then loosely by DFT, which in a few left the potential's cell as it was.", "In our tests the cohesive energies of 22 transition metals missed by 0.4 eV per atom on average, and a compound carries its elements' errors in proportion.", "The states at the Fermi level are averaged over about 0.1 eV.", "A label such as Au1 counts that element's sites, in the structure's order.", "The formation energy is relative to hcp Y (ferromagnetic in r²SCAN, unlike the real metal; the moments lower that metal by about 40 meV per Y atom), fcc Au and α-Ga.", "Our list of phases has no other structure of this formula, so none was compared."], "structure": {"cell": {"a": 10.531, "b": 4.08, "c": 7.175, "beta": 114.74}, "sites": [["Y", "4i", 0.3653, 0, 0.2321], ["Au", "2a", 0, 0, 0], ["Au", "4i", 0.1157, 0, 0.437], ["Ga", "4i", 0.3465, 0, 0.7922]], "relaxed_in": "r²SCAN", "before_relaxation": {"source": "a calculated one from the Alexandria database", "space_group": "C2/m", "cell": {"a": 10.548, "b": 4.124, "c": 7.233, "beta": 114.26}, "sites": [["Y", "4i", 0.3654, 0, 0.2317], ["Au", "2a", 0, 0, 0], ["Au", "4i", 0.1164, 0, 0.4383], ["Ga", "4i", 0.3463, 0, 0.7943]]}}, "values": {"formation_energy_eV_per_atom": -0.76, "energy_above_hull_meV_per_atom": 70, "cohesive_energy_eV_per_atom": 4.22, "band_gap_eV": 0.0, "states_at_fermi_level_per_eV_per_atom": 0.45, "unenhanced_sommerfeld_coefficient_mJ_per_K2_per_mol_of_atoms": 1.06, "density_g_per_cm3": 10.77, "volume_Å3_per_atom": 20.0, "magnetic_order": "none", "formation_energy_with_spin_orbit_eV_per_atom": -0.78, "band_gap_with_spin_orbit_eV": 0.0, "states_at_fermi_level_with_spin_orbit_per_eV_per_atom": 0.45, "dimensions_of_bonding": 3, "is_polar": false, "nearest_neighbours_Å": {"Au–Ga": 2.64, "Y–Ga": 2.97}, "neighbours": {"Y": "4 Ga (2 at 2.97, 1 at 3.08 and 1 at 3.11 Å) and 8 Au at 3.07 to 3.51 Å", "Au1": "4 Ga at 2.64 Å, 2 Au at 2.85 Å and 6 Y (4 at 3.31 and 2 at 3.49 Å)", "Au2": "3 Ga (1 at 2.69 and 2 at 2.75 Å), 4 Au (1 at 2.85, 1 at 2.93 and 2 at 3.29 Å) and 5 Y (2 at 3.07, 2 at 3.17 and 1 at 3.51 Å) [distorted cuboctahedron]", "Ga": "5 Au (2 at 2.64, 1 at 2.69 and 2 at 2.75 Å) and 4 Y (2 at 2.97, 1 at 3.08 and 1 at 3.11 Å)"}, "shortest_distances_of_other_pairs_Å": {"Ga–Ga": 3.36, "Y–Y": 3.7}, "lowest_mixture_of_other_formulas": [{"formula": "YAuGa", "space_group": "Imm2", "share_of_atoms": 0.429, "formation_energy_eV_per_atom": -0.921, "structure_is_by_analogy": true}, {"formula": "YAu2Ga2", "space_group": "P4/nmm", "share_of_atoms": 0.357, "formation_energy_eV_per_atom": -0.667, "structure_is_from": "OQMD"}, {"formula": "YAu2", "space_group": "I4/mmm", "share_of_atoms": 0.214, "formation_energy_eV_per_atom": -0.919, "structure_is_from": "the Materials Project"}], "energy_above_that_mixture_meV_per_atom": 70}, "notes_on_the_results": {"notes": ["No lower state came from starting with parallel or opposed spins."]}, "run_times": {"relaxation_and_ground_state": ["The learned potential PET-MAD, first guess at the structure, which DFT may not use (7 atoms): 9 s on 4 vCPUs (AMD EPYC).", "Our DFT code, r²SCAN single point, 8 runs (7 atoms): from 8 s (240 k-points, light settings) to 31 s (240 k-points, spin-polarised, light settings) on 4 vCPUs, summing to 2.3 min.", "Our DFT code, r²SCAN single point, 5 runs: from 9 s (14 atoms, 120 k-points, spin-polarised, light settings) to 22 s (14 atoms, 144 k-points, spin-polarised, light settings) on 16 vCPUs (AMD EPYC), summing to 67 s.", "Our DFT code, r²SCAN relaxation (7 atoms, 288 k-points, 5 steps): 12 s on 16 vCPUs (AMD EPYC).", "Our DFT code, r²SCAN single point with band energies (7 atoms, 384 k-points, bands at 424 k-points): 11 s on 16 vCPUs (AMD EPYC).", "Our DFT code, r²SCAN single point with density of states (7 atoms, 147 k-points, 1,176-point k-mesh for the density of states): 7 s on 16 vCPUs (AMD EPYC).", "Our DFT code, r²SCAN+SOC single point with density of states (7 atoms, 147 k-points, 1,176-point k-mesh for the density of states): 32 s on 16 vCPUs (AMD EPYC).", "Together these used 44 vCPU-minutes."]}}